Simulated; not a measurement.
{"formula": "Cd4ZnS5", "space_group": "R3m", "property": "point defect", "of": {"defect": "N on S's site", "site": ["S", "3a", 0, 0, 0.6484]}, "method": {"name": "HSE06 supercell at one k-point, with the atoms held where r²SCAN left them after a search in PBEsol, and corrected for its size", "program": "VASP 6.6.1, with our DFT code for the band gap and the permittivities, and pydefect 0.10.1 for the correction", "known_error": "Only two deep acceptors' levels were checked, which were 0.06 and 0.13 eV deeper than measured; it binds localised holes less deeply than our study in r²SCAN, by up to 2 eV in the widest gaps."}, "notes": ["VASP then ran HSE06 on six of the defect's structures and on the perfect cell, with the atoms held. Those are the states that were stable in r²SCAN or might become so, and the hybrid hasn't tested any other charge. The valence-band top is the perfect cell's highest level, moved by r²SCAN's step from its k-point to the true top, and the gap of 2.2 eV is HSE06's by our DFT code.", "The remaining notes are on the crystal's structure and ground state.", "The gap in r²SCAN is typically 20 to 30% too narrow, by our tests."], "caution": "Some of these results are doubtful; see the notes after them.", "structure": {"cell": {"a": 4.078, "c": 50.371}, "sites": [["Cd", "3a", 0, 0, 0], ["Cd", "3a", 0, 0, 0.1963], ["Cd", "3a", 0, 0, 0.4019], ["Cd", "3a", 0, 0, 0.5981], ["Zn", "3a", 0, 0, 0.7988], ["S", "3a", 0, 0, 0.0503], ["S", "3a", 0, 0, 0.2465], ["S", "3a", 0, 0, 0.4524], ["S", "3a", 0, 0, 0.6484], ["S", "3a", 0, 0, 0.8449]], "relaxed_in": "r²SCAN", "starting_structure": "a calculated one from the Alexandria database"}, "values": {"stable_charges": null, "transition_levels": null}, "ground_state": {"method": "r²SCAN", "program": "our DFT code", "energy_above_hull_meV_per_atom": 24, "magnetic_order": "none"}, "notes_on_the_results": {"notes": ["Charges from +3 to −1 were calculated, in a supercell of 70 atoms whose images lie 10.8 Å apart. There, at one mean-value k-point, away from Γ, VASP relaxed 19 defect structures with PBEsol, and then, with r²SCAN, the best at each charge that the defect held. A relaxation stops, often at its first step in the second functional, once it is predicted to gain under 4 meV more in the first or 8 meV in the second, and that gain is counted. One that runs out of steps may have up to 50 meV left. The size correction (after Kumagai and Oba) uses a static permittivity of 8.9 to 9.4 by axis. Of three sites it is on the one that is lowest at a charge of −1, by 0.03 and 0.09 eV in PBEsol. Its other charges were started only there, and on another site its levels may differ. Of the five sites that S has, only three were calculated.", "Its levels in HSE06 aren't settled, since not every run finished soundly.", "Counting from the valence-band top, the study from r²SCAN's energies, in the same gap, has (+2/0) unsettled at 0.18 eV; (0/−1) at 0.73 eV. That study's energy at a charge of 0 isn't plain r²SCAN's, whose self-interaction tends to spread a carrier. The trapped hole's energy is taken from its orbital, as calculated in the same structure without that carrier. Not all of that study's levels are settled.", "These further numbers aren't settled. By HSE06's own states, at +2, +1, 0 and −1, (+2/0) lies 0.41 eV above the valence-band top, and (0/−1) lies 0.64 eV above the valence-band top."]}, "run_times": {"this_property": ["Our DFT code, r²SCAN single point (10 atoms, 49 k-points): 5 s on 4 vCPUs (AMD EPYC 9R45).", "Our DFT code, HSE06 single point (10 atoms, 49 k-points): 45 s on 16 vCPUs (AMD EPYC).", "Our DFT code, r²SCAN single point with band energies (10 atoms, 100 k-points, bands at 4 k-points): 14 s on 4 vCPUs (Intel Xeon 6975P-C).", "Our DFT code, r²SCAN DFPT Γ-point phonons, permittivity and Born charges with their ground state (10 atoms, 100 k-points, further k-points of its own for the field's response): 55 s on 16 vCPUs (AMD EPYC).", "pydefect, finite-size charge corrections, 30 runs: 2 to 4 s each on 4 vCPUs, summing to 78 s.", "Its runs, timed or not, include those on the perfect crystal, and the semilocal search for the defect's structures."]}}